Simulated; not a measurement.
{"reaction": "Hf(NEt2)4 → Hf(NEt2)3 + NEt2", "what": "Loss of NEt2 from tetrakis(diethylamido)hafnium as a radical, in the gas", "ligands": {"NEt2": "diethylamido"}, "about": "Each species is calculated as one uncharged molecule in vacuum, in its lowest form found, whatever its form in a real solid, liquid or vapour. Molecules are chosen to fill series, and some have never been made.", "series": ["Loss of NEt2 from M(NEt2)4 as a radical, in the gas", "Loss of X from HfX4 as a radical, in the gas", "Loss of NEt2 from Hf(NEt2)3Z as a radical, in the gas", "Loss of NEt2 from Hf(NEt2)Z3 as a radical, in the gas", "Loss of NEt2 from Hf(NEt2)ₙCp₄₋ₙ as a radical, in the gas"], "method": {"program": "The DFT code, in Gaussian basis sets, with all electrons and scalar relativity (X2C).", "structures": "Shapes, conformers and spins were searched with the learned potential OrbMol-v2. The lowest few of each spin were then relaxed in PBE0-D3(BJ), which also gave the harmonic vibrations. That used x2c-TZVPPall on C and H, and the energies' basis on other atoms.", "energies": "Single points on those structures, each with a search for lower electronic states, in x2c-TZVPPall (quadruple zeta from K on) with added diffuse functions, and with no counterpoise correction. Open shells are unrestricted, and so is a singlet where that lowers it. Each species has the spin that is lowest in ωB97M-V, which is the main method. ωB97M(2) is a double hybrid. Its second-order term can fail badly for a partly filled d shell, above all in the first row.", "thermal_terms": "An ideal gas at 1 bar, of rigid rotors with PBE0-D3(BJ)'s unscaled harmonic vibrations. The entropy of modes under about 100 cm⁻¹ is damped by Grimme's formula. Only one conformer counts, so entropies and free energies of floppy molecules are rough. All the methods share these terms, and the spin–orbit shift.", "charges_and_bond_orders": "Intrinsic charges and spin populations come from the DFT code's own form of intrinsic atomic orbitals, and bond orders are Wiberg–Mayer indices in similar orbitals.", "spin_orbit_coupling": "Its shift is that of self-consistent two-component PBE0, in a triple-zeta basis with spin–orbit core potentials on heavy atoms. A light degenerate radical has its first-order lowering instead, and a free F, Cl or Br atom has its hydride's shift plus that lowering (an atom's from the DFT code's built-in PBE atom)."}, "check_against_measurements": "This reaction counts as unchecked, as the check had too few cases like it. On 30 measured transition metals' bond enthalpies (nearly all to F, Cl or methyl, and none of them to Zr or Hf), ωB97M-V is off by a mean of 18 kJ/mol (4.8%), and passes the marks that were set beforehand.", "check_of_the_search": "Of 139 random reactions that were searched again, with 2.5 times the effort and other random starts, 0 of 263 species and 2 of 32 saddles came out over 4 kJ/mol lower. The largest fall in a barrier was 41 kJ/mol (13%). The reaction enthalpies moved by a mean of 0.1 kJ/mol (0.04%). That leaves out 1 whose repeat hadn't ended.", "products_less_reactants": {"enthalpy_at_298_K_kJ_per_mol": {"ωB97M-V": 398.0, "PBE0-D3(BJ)": 375.1, "r²SCAN-D4": 360.0, "ωB97M(2)": 397.2}, "agreement": "The 4 values agree on its sign. They span 38 kJ/mol, or 10% of ωB97M-V's.", "its_parts_kJ_per_mol": {"ωB97M-V electronic energy": 409.0, "spin–orbit shift": -0.2, "PBE0-D3(BJ) zero-point energy": -11.8, "heating to 298 K": 1.0}, "PBE0-D3(BJ)_entropy_at_298_K_J_per_mol_K": 212, "ωB97M-V_Gibbs_energy_at_1_bar_kJ_per_mol": {"298 K": 335, "500 K": 291, "700 K": 248}, "D3(BJ)_dispersion's_part_of_PBE0's_value_kJ_per_mol": 41.0}, "the_broken_bond_in_PBE0-D3(BJ)": {"ligand": "NEt2", "distances_Å": {"Hf–N": 2.05}, "bond_order": 0.93, "relaxed_force_constant_N_per_m": 288, "ligand's_intrinsic_charge_e": -0.34, "ligand's_Bader_charge_e": -0.62, "electronic_energy_to_part_the_unrelaxed_fragments_kJ_per_mol": 416, "their_relaxation_afterwards_kJ_per_mol": {"the rest": -21, "the ligand": -9}}, "ceilings_on_the_rate": {"method": "A rough ceiling, as no path was searched: the equilibrium constant, times the rate at which the two products would rejoin if every collision of hard spheres 5 Å across did so, and at most kT/h. A barrier to rejoining, a change of spin or the need to line up makes the real rate lower, perhaps by powers of ten. It's the forward rate alone, in the high-pressure limit, so a small molecule at a reactor's pressure can be far slower, and a surface far faster. The rates aren't checked against measurements, and an error of 10 kJ/mol changes one 8-fold at 300 °C. The methods share their entropies, whose error can be tenfold too, and isn't in the spread.", "200 °C": {"log10_of_the_rate_per_s": {"ωB97M-V": -23.1, "PBE0-D3(BJ)": -20.5, "r²SCAN-D4": -18.9, "ωB97M(2)": -23.0}, "spread_across_methods_in_powers_of_ten": 4.2, "in_ωB97M-V": {"set_by": "the products' parting", "ΔH_kJ_per_mol": 396, "log10_of_the_prefactor_of_exp(−ΔH/RT)_per_s": 20.7}}, "300 °C": {"log10_of_the_rate_per_s": {"ωB97M-V": -15.4, "PBE0-D3(BJ)": -13.3, "r²SCAN-D4": -12.0, "ωB97M(2)": -15.4}, "spread_across_methods_in_powers_of_ten": 3.5, "in_ωB97M-V": {"set_by": "the products' parting", "ΔH_kJ_per_mol": 395, "log10_of_the_prefactor_of_exp(−ΔH/RT)_per_s": 20.6}}, "400 °C": {"log10_of_the_rate_per_s": {"ωB97M-V": -10.1, "PBE0-D3(BJ)": -8.3, "r²SCAN-D4": -7.1, "ωB97M(2)": -10.0}, "spread_across_methods_in_powers_of_ten": 2.9, "in_ωB97M-V": {"set_by": "the products' parting", "ΔH_kJ_per_mol": 394, "log10_of_the_prefactor_of_exp(−ΔH/RT)_per_s": 20.5}}}, "species": [{"species": "Hf(NEt2)4", "name": "tetrakis(diethylamido)hafnium", "formula": "C16H40HfN4", "spin": "singlet", "starts_relaxed": {"by the learned potential": 60, "by DFT, until clearly higher": 2}, "in_PBE0-D3(BJ)": {"bonds_to_the_centre": [{"ligand": "NEt2", "count": 4, "distances_Å": {"Hf–N": 2.042}, "bond_order": 0.94, "relaxed_force_constant_N_per_m": 287, "ligand's_intrinsic_charge_e": -0.33}], "angles_degrees": {"N–Hf–N": [106, 107, 108, 110, 115]}, "centre's_charge_e": {"intrinsic": 1.33, "Bader": 2.45}, "dipole_moment_D": 0.55, "highest_filled_level_eV": -5.54, "orbital_gap_eV": 5.31, "zero_point_energy_kJ_per_mol": 1451.7, "entropy_at_298_K_J_per_mol_K": 817, "strongest_harmonic_infrared_bands_[cm⁻¹,km/mol]": [[2950, 187], [2961, 187], [2993, 146], [3046, 198], [3123, 249]], "atoms_Å": "Hf 0.000 0.000 0.000; C 3.513 0.385 2.147; C 2.782 1.183 1.076; N 2.000 0.373 0.172; C 2.771 -0.381 -0.803; C 3.422 0.459 -1.893; H 2.803 -0.186 2.750; H 4.221 -0.321 1.710; H 4.074 1.047 2.810; H 2.114 1.898 1.565; H 3.509 1.796 0.525; H 3.535 -0.997 -0.307; H 2.104 -1.105 -1.292; H 2.663 0.994 -2.465; H 4.117 1.191 -1.479; H 3.985 -0.176 -2.581; C 0.798 -3.963 -0.553; C 0.713 -2.988 0.613; N -0.299 -1.964 0.449; C -1.655 -2.421 0.690; C -2.008 -2.575 2.162; H 1.569 -4.717 -0.374; H 1.043 -3.435 -1.477; H -0.146 -4.486 -0.711; H 0.545 -3.551 1.542; H 1.684 -2.500 0.740; H -1.841 -3.369 0.165; H -2.356 -1.706 0.242; H -1.924 -1.612 2.669; H -1.341 -3.280 2.662; H -3.030 -2.941 2.283; C -0.224 2.503 3.070; C -0.582 1.115 2.555; N -1.198 1.088 1.244; C -2.491 1.722 1.206; C -3.279 1.390 -0.045; H 0.394 3.038 2.345; H -1.121 3.098 3.246; H 0.324 2.438 4.012; H -1.231 0.618 3.295; H 0.339 0.505 2.531; H -2.401 2.816 1.285; H -3.074 1.409 2.088; H -3.464 0.316 -0.117; H -4.245 1.898 -0.032; H -2.744 1.692 -0.946; C 0.056 2.623 -1.863; C -0.402 1.452 -2.712; N -0.593 0.239 -1.948; C -1.230 -0.810 -2.718; C -0.353 -1.416 -3.806; H -0.669 2.854 -1.078; H 0.181 3.517 -2.477; H 1.017 2.416 -1.385; H -1.352 1.721 -3.205; H 0.322 1.307 -3.527; H -2.153 -0.421 -3.177; H -1.537 -1.609 -2.039; H -0.882 -2.218 -4.326; H 0.558 -1.834 -3.373; H -0.061 -0.675 -4.552"}}, {"species": "Hf(NEt2)3", "name": "tris(diethylamido)hafnium", "formula": "C12H30HfN3", "spin": "doublet", "⟨S²⟩_in_ωB97M-V": 0.752, "starts_relaxed": {"by the learned potential": 48, "by DFT, until clearly higher": 2}, "in_PBE0-D3(BJ)": {"bonds_to_the_centre": [{"ligand": "NEt2", "count": 1, "distances_Å": {"Hf–N": 2.038}, "bond_order": 0.99, "relaxed_force_constant_N_per_m": 293, "ligand's_intrinsic_charge_e": -0.33}, {"ligand": "NEt2", "count": 2, "distances_Å": {"Hf–N": 2.02}, "bond_order": 1.0, "relaxed_force_constant_N_per_m": 306, "ligand's_intrinsic_charge_e": -0.31}], "angles_degrees": {"N–Hf–N": [111, 113, 118]}, "centre's_charge_e": {"intrinsic": 0.94, "Bader": 1.84}, "centre's_intrinsic_spin_population": 0.97, "dipole_moment_D": 1.06, "highest_filled_level_eV": -3.76, "orbital_gap_eV": 3.0, "zero_point_energy_kJ_per_mol": 1087.3, "entropy_at_298_K_J_per_mol_K": 691, "strongest_harmonic_infrared_bands_[cm⁻¹,km/mol]": [[1183, 103], [2965, 307], [2990, 105], [3047, 133], [3122, 220]], "atoms_Å": "Hf 0.000 0.000 0.000; C -3.076 1.095 -2.387; C -2.863 0.293 -1.110; N -1.847 0.830 -0.227; C -2.251 2.059 0.421; C -1.240 2.525 1.451; H -3.412 2.111 -2.177; H -3.833 0.620 -3.016; H -2.146 1.157 -2.955; H -3.818 0.212 -0.569; H -2.583 -0.727 -1.390; H -2.405 2.865 -0.310; H -3.224 1.910 0.914; H -1.580 3.437 1.944; H -0.269 2.748 0.997; H -1.086 1.763 2.222; C 0.781 2.844 -1.966; C 1.927 2.369 -1.096; N 1.616 1.142 -0.410; C 2.762 0.453 0.149; C 3.474 1.189 1.274; H 1.042 3.774 -2.473; H 0.535 2.095 -2.722; H -0.120 3.024 -1.376; H 2.194 3.166 -0.387; H 2.818 2.217 -1.724; H 2.425 -0.524 0.550; H 3.484 0.208 -0.646; H 2.780 1.396 2.091; H 3.887 2.137 0.926; H 4.300 0.590 1.664; C 0.537 -2.503 -3.249; C 1.118 -2.276 -1.861; N 0.155 -1.799 -0.893; C -0.902 -2.725 -0.529; C -0.426 -3.987 0.175; H 0.082 -1.585 -3.626; H -0.228 -3.282 -3.246; H 1.319 -2.813 -3.946; H 1.597 -3.201 -1.513; H 1.916 -1.532 -1.931; H -1.592 -2.201 0.152; H -1.509 -3.000 -1.403; H -1.279 -4.601 0.472; H 0.207 -4.595 -0.474; H 0.147 -3.729 1.067"}}, {"species": "NEt2", "name": "diethylaminyl radical", "formula": "C4H10N", "smiles": "CC[N]CC", "spin": "doublet", "⟨S²⟩_in_ωB97M-V": 0.754}], "run_times": ["search over shapes, conformers and spins, with the learned potential OrbMol-v2, 3 runs (15 to 61 atoms): 29 to 1,274 s each on 4 vCPUs (AMD EPYC).", "PBE0-D3(BJ) relaxations and vibrations, in the DFT code (61 atoms): 899 s on 32 vCPUs (AMD EPYC).", "single points in four functionals, with PBE0's charges and bond orders, in the DFT code (61 atoms): 395 s on 32 vCPUs (AMD EPYC).", "PBE0-D3(BJ) relaxations and vibrations, in the DFT code (46 atoms): 4,977 s on 16 vCPUs (AMD EPYC).", "single points in four functionals, with PBE0's charges and bond orders, in the DFT code (46 atoms): 463 s on 16 vCPUs (AMD EPYC).", "PBE0-D3(BJ) relaxations and vibrations, in the DFT code (15 atoms): 48 s on 4 vCPUs (AMD EPYC).", "single points in four functionals, with PBE0's charges and bond orders, in the DFT code (15 atoms): 64 s on 4 vCPUs (AMD EPYC).", "PBE0 single points without and with spin–orbit coupling, in the DFT code (61 atoms): 22 s on 32 vCPUs (AMD EPYC).", "PBE0 single points without and with spin–orbit coupling, in the DFT code (46 atoms): 226 s on 16 vCPUs (AMD EPYC).", "PBE0 single points without and with spin–orbit coupling, in the DFT code (15 atoms): 57 s on 4 vCPUs (AMD EPYC).", "PBE0-D3(BJ) single points of the two unrelaxed fragments, in the DFT code (46 atoms): 21 s on 16 vCPUs (AMD EPYC)."]}